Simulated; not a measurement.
{"formula": "V3Co", "space_group": "Pm-3n", "property": "core-level shift in X-ray photoemission", "of": {"line": "Co 2p", "reference": "CoTe₂, in space group 164"}, "method": {"name": "r²SCAN without spin–orbit coupling, with a core electron lifted to the Fermi level on one atom in a supercell of 32 atoms, and the valence electrons relaxed (ΔSCF). Our own script subtracts the reference crystal's result", "program": "VASP 6.6.1", "known_error": "In our tests on 43 lines of metals it missed the measured shifts by 0.3 eV on average, and Pd's and Pt's in intermetallics were about 0.6 too high."}, "notes": ["A positive shift is a higher binding energy than the reference's. The initial-state part is from the level's depth in the ground state, and the screening part is positive where the hole is screened less well than in the reference. Satellites, vibrations and surfaces are left out.", "The level's depth is from the crystal's own cell, and the screening part from two runs of the supercell with the same settings, with the hole and without. There the hole's atom is a species of its own, and the others may have softer PAW files.", "The reference was calculated at its structure as relaxed in r²SCAN+rVV10."], "values": {"binding_energy_from_the_fermi_level_eV": 778.7, "binding_energy_shift_eV": 0.64, "initial_state_part_eV": 0.89, "screening_part_eV": -0.24, "counted_from": "the Fermi level", "reference_counted_from": "the Fermi level"}, "structure": {"cell": {"a": 4.616}, "sites": [["V", "6c", 0.25, 0, 0.5], ["Co", "2a", 0, 0, 0]], "relaxed_in": "r²SCAN", "starting_structure": "a calculated one from the Materials Project"}, "ground_state": {"method": "r²SCAN", "program": "our DFT code", "energy_above_hull_meV_per_atom": 0, "magnetic_order": "none"}, "run_times": {"this_property": ["VASP, r²SCAN ground state with its core levels, 2 runs: 1.9 min (3 atoms, 3,600 k-points) and 3.0 min (8 atoms, 11×11×11 k-mesh) on 16 vCPUs (AMD EPYC).", "VASP, r²SCAN ΔSCF core-level binding energy from a ground state and a core-hole run, 2 runs: 6.5 min (32 atoms, 4×4×4 k-mesh) and 18 min (54 atoms, 25 k-points) on 16 vCPUs (AMD EPYC).", "Together these used 7.9 vCPU-hours.", "Its runs, timed or not, include those on its reference."]}}